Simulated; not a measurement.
{"series": "Core levels of the products of the adsorption of Hf(OEt)4 on the metals, nitrides and oxides that meet in selective deposition", "what_changes": "the surface", "about": "These values are gathered from the members' own records, and the series may have further members that aren't given here. A pair of members is compared in the methods that have both. The methods disagree on it if two put it in opposite orders, each by more than any stated margin, and it's otherwise too close to tell if one is within that margin. Signs are counted likewise. A percentage is null where the mean size is within the margin. Agreement between methods doesn't show that they're right.", "quantities": [{"quantity": "Hf 4f7/2 binding energy from the clean face's vacuum level, in eV", "methods_and_checks": ["Plane-wave PAW DFT in VASP 6.6.1, as the difference of total energies with and without a core hole, corrected on a surface for the hole's periodic images. Each functional takes the same structure, which r²SCAN+rVV10 in our DFT code relaxed, mostly from a learned potential's proposal. Each element's binding energies are tied to one measured line, so the functionals' agreement on their size shows little, and it's their changes between members that test them. The runs have a frozen core, and on our test molecules r²SCAN's 2p shifts of Al, Si, P and S were on average 6 to 7% larger than all-electron PySCF's, by up to 0.6 eV, and some metals' were off by as large a share or more. A small shift whose initial- and final-state parts nearly cancel can be off by a larger one. A member with unlike atoms of an element gives the sort that its note names. Unless the quantity names an element, that atom can be of another element from one member to the next, as the one that binds comes first. Outside metals each face has its own zero, its vacuum level, so a change of binding energy between faces includes that of their potentials, and spectra wouldn't show it as it stands. Members can differ in their site and coverage, and their own records have the known errors."], "members": [{"member": "amorphous SiO₂ with 4.1 OH per nm²", "note": "4f7/2 of Hf in C8H20HfO4, bonded to 4 O, and to O of the surface; its sort is unchecked against measurements", "r²SCAN": 21.25, "HSE06": 21.27, "PBEsol": 20.9}, {"member": "α-cristobalite SiO₂(101) with 4.9 single silanols per nm²", "note": "4f7/2 of Hf in C8H21HfO4, bonded to 4 O, and to 2 O of the surface; its sort is unchecked against measurements", "r²SCAN": 21.39, "HSE06": 21.42, "PBEsol": 21.02}], "agreement": {"margin": 0.1, "all methods": {"on_each_member's_sign": {"agree": 2, "disagree": 0}, "on_each_pair's_order": {"agree": 1, "disagree": 0}}, "HSE06 against r²SCAN": {"on_each_member's_sign": {"agree": 2, "disagree": 0}, "on_each_pair's_order": {"agree": 1, "disagree": 0}, "mean_difference": 0.025, "mean_absolute_difference_as_percent_of_the_mean_size": 0.1, "mean_absolute_difference_in_changes_between_members_as_percent_of_their_mean_size": 7.1}, "PBEsol against r²SCAN": {"on_each_member's_sign": {"agree": 2, "disagree": 0}, "on_each_pair's_order": {"agree": 1, "disagree": 0}, "mean_difference": -0.36, "mean_absolute_difference_as_percent_of_the_mean_size": 1.7, "mean_absolute_difference_in_changes_between_members_as_percent_of_their_mean_size": 14.3}}}, {"quantity": "shift from free Hf(OEt)4's Hf bonded to 4 O, in eV", "methods_and_checks": ["Plane-wave PAW DFT in VASP 6.6.1, as the difference of total energies with and without a core hole, corrected on a surface for the hole's periodic images. Each functional takes the same structure, which r²SCAN+rVV10 in our DFT code relaxed, mostly from a learned potential's proposal. Each element's binding energies are tied to one measured line, so the functionals' agreement on their size shows little, and it's their changes between members that test them. The runs have a frozen core, and on our test molecules r²SCAN's 2p shifts of Al, Si, P and S were on average 6 to 7% larger than all-electron PySCF's, by up to 0.6 eV, and some metals' were off by as large a share or more. A small shift whose initial- and final-state parts nearly cancel can be off by a larger one. A member with unlike atoms of an element gives the sort that its note names. Unless the quantity names an element, that atom can be of another element from one member to the next, as the one that binds comes first. Outside metals each face has its own zero, its vacuum level, so a change of binding energy between faces includes that of their potentials, and spectra wouldn't show it as it stands. Members can differ in their site and coverage, and their own records have the known errors."], "members": [{"member": "amorphous SiO₂ with 4.1 OH per nm²", "note": "4f7/2 of Hf in C8H20HfO4, bonded to 4 O, and to O of the surface; counted from free Hf(OEt)4's Hf bonded to 4 O; its sort is unchecked against measurements", "r²SCAN": -0.1, "HSE06": -0.1, "PBEsol": -0.13}, {"member": "α-cristobalite SiO₂(101) with 4.9 single silanols per nm²", "note": "4f7/2 of Hf in C8H21HfO4, bonded to 4 O, and to 2 O of the surface; counted from free Hf(OEt)4's Hf bonded to 4 O; its sort is unchecked against measurements", "r²SCAN": 0.04, "HSE06": 0.05, "PBEsol": -0.01}], "agreement": {"margin": 0.1, "all methods": {"on_each_member's_sign": {"agree": 0, "disagree": 0, "too_close_to_tell": 2}, "on_each_pair's_order": {"agree": 1, "disagree": 0}}, "HSE06 against r²SCAN": {"on_each_member's_sign": {"agree": 0, "disagree": 0, "too_close_to_tell": 2}, "on_each_pair's_order": {"agree": 1, "disagree": 0}, "mean_difference": 0.005, "mean_absolute_difference_as_percent_of_the_mean_size": null, "mean_absolute_difference_in_changes_between_members_as_percent_of_their_mean_size": 7.1}, "PBEsol against r²SCAN": {"on_each_member's_sign": {"agree": 0, "disagree": 0, "too_close_to_tell": 2}, "on_each_pair's_order": {"agree": 1, "disagree": 0}, "mean_difference": -0.04, "mean_absolute_difference_as_percent_of_the_mean_size": null, "mean_absolute_difference_in_changes_between_members_as_percent_of_their_mean_size": 14.3}}}, {"quantity": "O 1s binding energy from the clean face's vacuum level, in eV", "methods_and_checks": ["Plane-wave PAW DFT in VASP 6.6.1, as the difference of total energies with and without a core hole, corrected on a surface for the hole's periodic images. Each functional takes the same structure, which r²SCAN+rVV10 in our DFT code relaxed, mostly from a learned potential's proposal. Each element's binding energies are tied to one measured line, so the functionals' agreement on their size shows little, and it's their changes between members that test them. The runs have a frozen core, and on our test molecules r²SCAN's 2p shifts of Al, Si, P and S were on average 6 to 7% larger than all-electron PySCF's, by up to 0.6 eV, and some metals' were off by as large a share or more. A small shift whose initial- and final-state parts nearly cancel can be off by a larger one. A member with unlike atoms of an element gives the sort that its note names. Unless the quantity names an element, that atom can be of another element from one member to the next, as the one that binds comes first. Outside metals each face has its own zero, its vacuum level, so a change of binding energy between faces includes that of their potentials, and spectra wouldn't show it as it stands. Members can differ in their site and coverage, and their own records have the known errors."], "members": [{"member": "amorphous SiO₂ with 4.1 OH per nm²", "note": "1s of O in C8H20HfO4, bonded to C and Hf, and to Si of the surface; its sort is unchecked against measurements", "r²SCAN": 538.32, "HSE06": 538.33, "PBEsol": 538.35}, {"member": "α-cristobalite SiO₂(101) with 4.9 single silanols per nm²", "note": "1s of O in C8H21HfO4, bonded to H, C and Hf; its sort is unchecked against measurements", "r²SCAN": 538.83, "HSE06": 538.85, "PBEsol": 538.79}], "agreement": {"margin": 0.1, "all methods": {"on_each_member's_sign": {"agree": 2, "disagree": 0}, "on_each_pair's_order": {"agree": 1, "disagree": 0}}, "HSE06 against r²SCAN": {"on_each_member's_sign": {"agree": 2, "disagree": 0}, "on_each_pair's_order": {"agree": 1, "disagree": 0}, "mean_difference": 0.015, "mean_absolute_difference_as_percent_of_the_mean_size": 0.0, "mean_absolute_difference_in_changes_between_members_as_percent_of_their_mean_size": 2.0}, "PBEsol against r²SCAN": {"on_each_member's_sign": {"agree": 2, "disagree": 0}, "on_each_pair's_order": {"agree": 1, "disagree": 0}, "mean_difference": -0.005, "mean_absolute_difference_as_percent_of_the_mean_size": 0.0, "mean_absolute_difference_in_changes_between_members_as_percent_of_their_mean_size": 13.7}}}, {"quantity": "shift from free Hf(OEt)4's O bonded to C and Hf, in eV", "methods_and_checks": ["Plane-wave PAW DFT in VASP 6.6.1, as the difference of total energies with and without a core hole, corrected on a surface for the hole's periodic images. Each functional takes the same structure, which r²SCAN+rVV10 in our DFT code relaxed, mostly from a learned potential's proposal. Each element's binding energies are tied to one measured line, so the functionals' agreement on their size shows little, and it's their changes between members that test them. The runs have a frozen core, and on our test molecules r²SCAN's 2p shifts of Al, Si, P and S were on average 6 to 7% larger than all-electron PySCF's, by up to 0.6 eV, and some metals' were off by as large a share or more. A small shift whose initial- and final-state parts nearly cancel can be off by a larger one. A member with unlike atoms of an element gives the sort that its note names. Unless the quantity names an element, that atom can be of another element from one member to the next, as the one that binds comes first. Outside metals each face has its own zero, its vacuum level, so a change of binding energy between faces includes that of their potentials, and spectra wouldn't show it as it stands. Members can differ in their site and coverage, and their own records have the known errors."], "members": [{"member": "amorphous SiO₂ with 4.1 OH per nm²", "note": "1s of O in C8H20HfO4, bonded to C and Hf, and to Si of the surface; counted from free Hf(OEt)4's O bonded to C and Hf (the mean of 4 such atoms, at 536.63 eV in r²SCAN, which lie from 536.56 to 536.74); its sort is unchecked against measurements", "r²SCAN": 1.7, "HSE06": 1.72, "PBEsol": 1.61}, {"member": "α-cristobalite SiO₂(101) with 4.9 single silanols per nm²", "note": "1s of O in C8H21HfO4, bonded to H, C and Hf; counted from free Hf(OEt)4's O bonded to C and Hf (the mean of 4 such atoms, at 536.63 eV in r²SCAN, which lie from 536.56 to 536.74); its sort is unchecked against measurements", "r²SCAN": 2.2, "HSE06": 2.24, "PBEsol": 2.05}], "agreement": {"margin": 0.1, "all methods": {"on_each_member's_sign": {"agree": 2, "disagree": 0}, "on_each_pair's_order": {"agree": 1, "disagree": 0}}, "HSE06 against r²SCAN": {"on_each_member's_sign": {"agree": 2, "disagree": 0}, "on_each_pair's_order": {"agree": 1, "disagree": 0}, "mean_difference": 0.03, "mean_absolute_difference_as_percent_of_the_mean_size": 1.5, "mean_absolute_difference_in_changes_between_members_as_percent_of_their_mean_size": 4.0}, "PBEsol against r²SCAN": {"on_each_member's_sign": {"agree": 2, "disagree": 0}, "on_each_pair's_order": {"agree": 1, "disagree": 0}, "mean_difference": -0.12, "mean_absolute_difference_as_percent_of_the_mean_size": 6.2, "mean_absolute_difference_in_changes_between_members_as_percent_of_their_mean_size": 12.0}}}, {"quantity": "C 1s binding energy from the clean face's vacuum level, in eV", "methods_and_checks": ["Plane-wave PAW DFT in VASP 6.6.1, as the difference of total energies with and without a core hole, corrected on a surface for the hole's periodic images. Each functional takes the same structure, which r²SCAN+rVV10 in our DFT code relaxed, mostly from a learned potential's proposal. Each element's binding energies are tied to one measured line, so the functionals' agreement on their size shows little, and it's their changes between members that test them. The runs have a frozen core, and on our test molecules r²SCAN's 2p shifts of Al, Si, P and S were on average 6 to 7% larger than all-electron PySCF's, by up to 0.6 eV, and some metals' were off by as large a share or more. A small shift whose initial- and final-state parts nearly cancel can be off by a larger one. A member with unlike atoms of an element gives the sort that its note names. Unless the quantity names an element, that atom can be of another element from one member to the next, as the one that binds comes first. Outside metals each face has its own zero, its vacuum level, so a change of binding energy between faces includes that of their potentials, and spectra wouldn't show it as it stands. Members can differ in their site and coverage, and their own records have the known errors."], "members": [{"member": "amorphous SiO₂ with 4.1 OH per nm²", "note": "1s of C in C8H20HfO4, bonded to 2 H, O and C; the mean of 3 at 291.37 and 1 at 292.20 in r²SCAN; its sort is unchecked against measurements", "r²SCAN": 291.58, "HSE06": 291.62, "PBEsol": 291.55}, {"member": "α-cristobalite SiO₂(101) with 4.9 single silanols per nm²", "note": "1s of C in C8H21HfO4, bonded to 2 H, O and C; the mean of 3 at 291.35 and 1 at 292.14 in r²SCAN; its sort is unchecked against measurements", "r²SCAN": 291.55, "HSE06": 291.59, "PBEsol": 291.5}], "agreement": {"margin": 0.1, "all methods": {"on_each_member's_sign": {"agree": 2, "disagree": 0}, "on_each_pair's_order": {"agree": 0, "disagree": 0, "too_close_to_tell": 1}}, "HSE06 against r²SCAN": {"on_each_member's_sign": {"agree": 2, "disagree": 0}, "on_each_pair's_order": {"agree": 0, "disagree": 0, "too_close_to_tell": 1}, "mean_difference": 0.04, "mean_absolute_difference_as_percent_of_the_mean_size": 0.0, "mean_absolute_difference_in_changes_between_members_as_percent_of_their_mean_size": null}, "PBEsol against r²SCAN": {"on_each_member's_sign": {"agree": 2, "disagree": 0}, "on_each_pair's_order": {"agree": 0, "disagree": 0, "too_close_to_tell": 1}, "mean_difference": -0.04, "mean_absolute_difference_as_percent_of_the_mean_size": 0.0, "mean_absolute_difference_in_changes_between_members_as_percent_of_their_mean_size": null}}}, {"quantity": "shift from free Hf(OEt)4's C bonded to 2 H, O and C, in eV", "methods_and_checks": ["Plane-wave PAW DFT in VASP 6.6.1, as the difference of total energies with and without a core hole, corrected on a surface for the hole's periodic images. Each functional takes the same structure, which r²SCAN+rVV10 in our DFT code relaxed, mostly from a learned potential's proposal. Each element's binding energies are tied to one measured line, so the functionals' agreement on their size shows little, and it's their changes between members that test them. The runs have a frozen core, and on our test molecules r²SCAN's 2p shifts of Al, Si, P and S were on average 6 to 7% larger than all-electron PySCF's, by up to 0.6 eV, and some metals' were off by as large a share or more. A small shift whose initial- and final-state parts nearly cancel can be off by a larger one. A member with unlike atoms of an element gives the sort that its note names. Unless the quantity names an element, that atom can be of another element from one member to the next, as the one that binds comes first. Outside metals each face has its own zero, its vacuum level, so a change of binding energy between faces includes that of their potentials, and spectra wouldn't show it as it stands. Members can differ in their site and coverage, and their own records have the known errors."], "members": [{"member": "amorphous SiO₂ with 4.1 OH per nm²", "note": "1s of C in C8H20HfO4, bonded to 2 H, O and C; the mean of 3 at -0.49 and 1 at 0.35 in r²SCAN; counted from free Hf(OEt)4's C bonded to 2 H, O and C; its sort is unchecked against measurements", "r²SCAN": -0.28, "HSE06": -0.28, "PBEsol": -0.3}, {"member": "α-cristobalite SiO₂(101) with 4.9 single silanols per nm²", "note": "1s of C in C8H21HfO4, bonded to 2 H, O and C; the mean of 3 at -0.50 and 1 at 0.28 in r²SCAN; counted from free Hf(OEt)4's C bonded to 2 H, O and C; its sort is unchecked against measurements", "r²SCAN": -0.31, "HSE06": -0.31, "PBEsol": -0.35}], "agreement": {"margin": 0.1, "all methods": {"on_each_member's_sign": {"agree": 2, "disagree": 0}, "on_each_pair's_order": {"agree": 0, "disagree": 0, "too_close_to_tell": 1}}, "HSE06 against r²SCAN": {"on_each_member's_sign": {"agree": 2, "disagree": 0}, "on_each_pair's_order": {"agree": 0, "disagree": 0, "too_close_to_tell": 1}, "mean_difference": 0.0, "mean_absolute_difference_as_percent_of_the_mean_size": 0.0, "mean_absolute_difference_in_changes_between_members_as_percent_of_their_mean_size": null}, "PBEsol against r²SCAN": {"on_each_member's_sign": {"agree": 2, "disagree": 0}, "on_each_pair's_order": {"agree": 0, "disagree": 0, "too_close_to_tell": 1}, "mean_difference": -0.03, "mean_absolute_difference_as_percent_of_the_mean_size": 10.2, "mean_absolute_difference_in_changes_between_members_as_percent_of_their_mean_size": null}}}, {"quantity": "shift from free Hf(OEt)4's C bonded to 3 H and C, in eV", "methods_and_checks": ["Plane-wave PAW DFT in VASP 6.6.1, as the difference of total energies with and without a core hole, corrected on a surface for the hole's periodic images. Each functional takes the same structure, which r²SCAN+rVV10 in our DFT code relaxed, mostly from a learned potential's proposal. Each element's binding energies are tied to one measured line, so the functionals' agreement on their size shows little, and it's their changes between members that test them. The runs have a frozen core, and on our test molecules r²SCAN's 2p shifts of Al, Si, P and S were on average 6 to 7% larger than all-electron PySCF's, by up to 0.6 eV, and some metals' were off by as large a share or more. A small shift whose initial- and final-state parts nearly cancel can be off by a larger one. A member with unlike atoms of an element gives the sort that its note names. Unless the quantity names an element, that atom can be of another element from one member to the next, as the one that binds comes first. Outside metals each face has its own zero, its vacuum level, so a change of binding energy between faces includes that of their potentials, and spectra wouldn't show it as it stands. Members can differ in their site and coverage, and their own records have the known errors."], "members": [{"member": "amorphous SiO₂ with 4.1 OH per nm²", "note": "1s of C in C8H20HfO4, bonded to 3 H and C; the mean of 3 at -0.69 and 1 at 0.38 in r²SCAN; counted from free Hf(OEt)4's C bonded to 3 H and C; its sort is unchecked against measurements", "r²SCAN": -0.42, "HSE06": -0.43, "PBEsol": -0.46}, {"member": "α-cristobalite SiO₂(101) with 4.9 single silanols per nm²", "note": "1s of C in C8H21HfO4, bonded to 3 H and C; the mean of 2 at -0.62 and 2 at 0.04 in r²SCAN; counted from free Hf(OEt)4's C bonded to 3 H and C; its sort is unchecked against measurements", "r²SCAN": -0.29, "HSE06": -0.29, "PBEsol": -0.34}], "agreement": {"margin": 0.1, "all methods": {"on_each_member's_sign": {"agree": 2, "disagree": 0}, "on_each_pair's_order": {"agree": 1, "disagree": 0}}, "HSE06 against r²SCAN": {"on_each_member's_sign": {"agree": 2, "disagree": 0}, "on_each_pair's_order": {"agree": 1, "disagree": 0}, "mean_difference": -0.005, "mean_absolute_difference_as_percent_of_the_mean_size": 1.4, "mean_absolute_difference_in_changes_between_members_as_percent_of_their_mean_size": 7.7}, "PBEsol against r²SCAN": {"on_each_member's_sign": {"agree": 2, "disagree": 0}, "on_each_pair's_order": {"agree": 1, "disagree": 0}, "mean_difference": -0.045, "mean_absolute_difference_as_percent_of_the_mean_size": 12.7, "mean_absolute_difference_in_changes_between_members_as_percent_of_their_mean_size": 7.7}}}, {"quantity": "shift from the substrate's own line, of a surface atom that the species has changed, in eV", "methods_and_checks": ["Plane-wave PAW DFT in VASP 6.6.1, as the difference of total energies with and without a core hole, corrected on a surface for the hole's periodic images. Each functional takes the same structure, which r²SCAN+rVV10 in our DFT code relaxed, mostly from a learned potential's proposal. Each element's binding energies are tied to one measured line, so the functionals' agreement on their size shows little, and it's their changes between members that test them. The runs have a frozen core, and on our test molecules r²SCAN's 2p shifts of Al, Si, P and S were on average 6 to 7% larger than all-electron PySCF's, by up to 0.6 eV, and some metals' were off by as large a share or more. A small shift whose initial- and final-state parts nearly cancel can be off by a larger one. A member with unlike atoms of an element gives the sort that its note names. Unless the quantity names an element, that atom can be of another element from one member to the next, as the one that binds comes first. Outside metals each face has its own zero, its vacuum level, so a change of binding energy between faces includes that of their potentials, and spectra wouldn't show it as it stands. Members can differ in their site and coverage, and their own records have the known errors."], "members": [{"member": "amorphous SiO₂ with 4.1 OH per nm²", "note": "2p3/2 of surface Si bonded to 3 O, and to O of the species; its sort is unchecked against measurements", "r²SCAN": -0.03, "HSE06": -0.02, "PBEsol": -0.02}, {"member": "α-cristobalite SiO₂(101) with 4.9 single silanols per nm²", "note": "1s of surface O bonded to Si, and to Hf of the species; its sort is unchecked against measurements", "r²SCAN": -2.03, "HSE06": -2.03, "PBEsol": -1.95}], "agreement": {"margin": 0.1, "all methods": {"on_each_member's_sign": {"agree": 1, "disagree": 0, "too_close_to_tell": 1}, "on_each_pair's_order": {"agree": 1, "disagree": 0}}, "HSE06 against r²SCAN": {"on_each_member's_sign": {"agree": 1, "disagree": 0, "too_close_to_tell": 1}, "on_each_pair's_order": {"agree": 1, "disagree": 0}, "mean_difference": 0.005, "mean_absolute_difference_as_percent_of_the_mean_size": 0.5, "mean_absolute_difference_in_changes_between_members_as_percent_of_their_mean_size": 0.5}, "PBEsol against r²SCAN": {"on_each_member's_sign": {"agree": 1, "disagree": 0, "too_close_to_tell": 1}, "on_each_pair's_order": {"agree": 1, "disagree": 0}, "mean_difference": 0.045, "mean_absolute_difference_as_percent_of_the_mean_size": 4.4, "mean_absolute_difference_in_changes_between_members_as_percent_of_their_mean_size": 3.5}}}]}